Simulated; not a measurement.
{"material": "amorphous SiO₂/largely crystalline HfO₂ with an oxide layer of Nd", "family": "dipole layers between amorphous silica and largely crystalline hafnia", "design": {"dopant": "Nd", "codopant": null, "share": 50}, "added_cations_1e14_per_cm2": {"Nd": 7.26}, "method": "Learned potentials made this structure. NEP89 quenched the two films, and PET-MAD relaxed them, and then, with every mass set to 25 u, melted the middle of the stack at 5000 K, held it at 3200 K for 4.5 ps, cooled it to 1400 K in 9 ps and then to 100 K, and relaxed it. r²SCAN in our DFT code at 500 eV (PAW, Γ point, dipole correction) then relaxed it for up to 12 steps, towards 0.12 eV/Å. Atoms tagged 0 stayed where the potentials put them, and those tagged 2 moved as one body. The undoped stacks' and crystalline oxides' values were calculated beforehand in our DFT code, with the same PAW files. A threshold shift is the vacuum step of a blank, which is the same stack with a layer of HfO₂, less this stack's. The learned potential is poor for open 4f shells, so it melted La in place of Nd, and only the DFT relaxation tells the two apart. There Nd is trivalent, with its 4f electrons held in the core, so their levels are left out of the gap.", "check_against_measurements": "This method missed its check: for six elements, differences between mean shifts were 0.32 V off, where 0.25 was allowed and predicting no change gives 0.44. That supports a large change's direction, and not its size. The other quantities are unchecked. No measured shift was compared for Nd.", "limits": "There is no silicon channel, gate metal or fixed charge, and the layer was put at the interface by hand. The potentials have no explicit long-range electrostatics. PET-MAD's energies favour large dipoles more than r²SCAN's do, so it probably exaggerates differences between layers. The slab's free faces can set its gap. The melt's height is fixed by an assumed volume for each oxide, which the added thickness mostly repeats.", "note": "This is one small glass. Its step scatters from glass to glass by 0.6 to 1.2 V, depending on the layer, so only the mean of many is a prediction. A state's shares are as our DFT code divides it among the atoms, and another division would give other shares.", "caution": "Some of these results are doubtful; see the notes after them.", "zero_of_the_shifts": "The blank only adds HfO₂ to HfO₂, which should shift nothing, yet its vacuum step lies 0.26 ± 0.05 V from that of the stack with no layer, for an unknown cause. So the zero of these shifts is unsure by about that much, and those from the blank were mostly more negative than the measured ones.", "threshold_shift_of_all_cells_V": {"mean": -0.508, "standard_error": 0.069, "cells": 127, "mean_from_the_stack_with_no_layer": -0.242}, "r2SCAN": {"vacuum_step_hafnia_less_silica_eV": -0.923, "slab_gap_eV": 4.219, "highest_filled_state_shares": {"O": 0.95, "Si": 0.0, "Hf": 0.04, "Nd": 0.0}, "lowest_empty_state_shares": {"O": 0.5, "Si": 0.01, "Hf": 0.2, "Nd": 0.29}, "threshold_shift_V": -0.368, "largest_force_left_eV_per_angstrom": 0.098, "dopants": {"Nd": {"effective_coordination_number": 5.58, "oxygen_bond_angstrom": 2.407, "share_of_its_oxygens_on_Si": 0.39, "share_of_its_oxygens_on_Hf": 0.72}}, "Si_O_Si_bridges": 40, "oxygens_on_one_Si": 16, "O_O_bonds": 0}, "structure_from_the_learned_potentials": {"cell_angstrom": [10.5, 10.5, 30.0], "elements": "O Si O Si O O O Si Si Si Si O O O O O O O Si O O O O O O O O Si Si O O O Si Si Si Si O O O O O Si O Si Si O O Si O O O Si Si Si O O Si O O O O O O O O O O Si Si O O Si O O O Hf Hf O O O O Hf Hf O O Hf O O O Hf Hf O Hf O O O O O O Hf Hf Hf O Hf Hf O O O O O O O O O Hf Hf Hf O O O O Hf Hf O O O Hf O O Hf O Hf Hf O Hf O O O O Hf O O O O O O O Nd Nd O O O O Nd O O Nd Nd O O Nd Nd Nd O", "tags": "00011100100010000111001100100010110000110000111000011111110011111011111012211122112222122111112111222211121111111112222122222211112121212212222211111111111111111111", "positions_angstrom": [[5.39, 8.342, 6.132], [2.246, 3.444, 6.216], [2.34, 6.485, 8.2], [1.43, 8.45, 12.136], [9.167, 5.195, 11.063], [2.103, 9.634, 15.464], [1.194, 2.421, 5.499], [0.856, 8.887, 6.715], [7.785, 4.616, 10.372], [4.861, 2.137, 6.831], [2.404, 6.354, 6.571], [0.125, 1.775, 7.824], [9.909, 9.769, 10.454], [1.341, 10.381, 6.277], [5.27, 7.155, 8.448], [6.27, 3.005, 6.843], [5.158, 4.375, 8.691], [5.085, 2.724, 10.946], [0.364, 0.501, 11.012], [4.641, 8.242, 15.485], [3.773, 2.955, 5.924], [7.704, 4.504, 8.727], [6.782, 7.421, 12.874], [3.493, 3.267, 15.888], [3.962, 6.274, 6.203], [1.108, 8.76, 8.312], [2.056, 8.025, 10.648], [6.443, 4.4, 7.696], [5.823, 9.786, 6.746], [7.312, 9.922, 6.157], [7.646, 0.391, 10.805], [1.628, 7.661, 5.976], [4.822, 4.011, 15.339], [7.316, 2.787, 14.33], [0.986, 2.712, 8.804], [5.941, 8.342, 9.304], [6.418, 5.698, 6.704], [5.719, 9.681, 8.375], [2.595, 7.876, 13.132], [0.022, 7.856, 12.682], [4.353, 1.982, 8.382], [0.433, 1.247, 6.32], [5.031, 0.62, 6.273], [8.786, 10.09, 6.71], [8.168, 1.704, 11.65], [5.358, 8.14, 10.772], [4.496, 6.105, 11.992], [1.553, 7.498, 9.214], [9.752, 8.802, 6.447], [9.444, 0.815, 5.858], [1.853, 4.984, 5.881], [3.596, 2.619, 11.711], [0.176, 5.213, 10.428], [5.877, 6.854, 11.671], [9.791, 1.463, 11.835], [3.291, 1.228, 12.398], [9.304, 6.742, 16.303], [7.966, 2.264, 15.798], [0.121, 3.906, 9.451], [8.699, 10.322, 8.325], [7.576, 8.442, 9.652], [6.689, 5.691, 10.83], [7.777, 3.084, 10.934], [0.263, 6.562, 9.566], [1.148, 1.489, 10.0], [2.088, 3.343, 7.815], [2.952, 3.299, 10.257], [8.42, 9.824, 9.801], [4.419, 3.161, 9.494], [7.604, 1.599, 13.189], [5.686, 2.844, 14.499], [5.295, 6.881, 6.846], [10.302, 7.945, 16.62], [7.71, 0.635, 24.497], [7.382, 9.385, 22.684], [9.816, 2.64, 20.297], [9.976, 1.983, 16.384], [4.375, 5.379, 14.525], [10.15, 0.64, 24.446], [4.853, 9.391, 22.488], [1.316, 9.382, 18.65], [0.529, 9.755, 16.749], [1.019, 4.135, 22.972], [2.459, 4.133, 24.499], [4.9, 7.639, 24.446], [8.855, 5.885, 24.073], [3.923, 10.486, 19.184], [7.71, 4.135, 24.501], [2.132, 2.385, 22.685], [5.046, 9.366, 20.353], [4.658, 5.898, 20.346], [9.896, 2.877, 18.198], [10.126, 5.797, 20.395], [3.688, 7.851, 20.195], [2.46, 0.634, 24.499], [1.386, 1.214, 17.196], [7.37, 9.379, 15.371], [0.877, 0.967, 20.55], [7.382, 2.386, 22.685], [3.604, 5.884, 24.074], [3.605, 9.383, 24.072], [6.269, 4.136, 22.974], [0.532, 6.007, 18.655], [2.052, 7.348, 19.086], [2.202, 0.929, 19.034], [2.132, 9.385, 22.684], [8.648, 1.102, 20.288], [6.113, 7.56, 20.843], [1.241, 10.117, 12.087], [3.08, 5.544, 19.284], [5.922, 0.616, 20.905], [0.889, 7.505, 20.819], [8.795, 7.042, 14.77], [1.756, 5.908, 14.643], [5.08, 2.303, 20.152], [1.018, 0.635, 22.973], [8.856, 2.385, 24.074], [10.15, 4.14, 24.443], [10.104, 2.392, 22.489], [0.712, 4.126, 20.886], [7.71, 7.635, 24.498], [1.019, 7.635, 22.971], [8.855, 9.385, 24.073], [2.459, 7.633, 24.497], [10.103, 9.394, 22.487], [10.103, 5.894, 22.487], [7.187, 7.367, 19.044], [9.305, 0.132, 17.565], [8.823, 7.403, 20.045], [2.91, 5.591, 12.958], [2.132, 5.883, 22.684], [2.812, 7.812, 15.253], [6.269, 7.635, 22.973], [6.464, 9.18, 18.801], [6.268, 0.634, 22.972], [5.674, 4.111, 20.785], [7.382, 5.884, 22.687], [10.15, 7.64, 24.443], [8.676, 4.365, 20.078], [3.604, 2.384, 24.075], [4.854, 2.39, 22.49], [4.9, 4.139, 24.445], [4.9, 0.636, 24.445], [4.853, 5.893, 22.489], [10.235, 0.327, 15.122], [8.008, 4.152, 13.905], [3.243, 2.536, 19.491], [6.982, 0.223, 17.074], [7.459, 4.04, 17.99], [3.119, 3.615, 12.907], [6.169, 2.233, 18.477], [7.964, 6.76, 17.238], [5.965, 5.858, 18.824], [6.308, 6.882, 15.116], [9.893, 5.252, 16.228], [5.95, 4.634, 16.322], [9.706, 9.682, 20.117], [1.704, 4.757, 16.924], [1.162, 5.237, 11.729], [0.636, 3.057, 15.197], [2.355, 1.519, 14.5], [8.771, 9.262, 13.701], [9.989, 5.318, 13.667], [2.468, 7.08, 17.085]]}, "structure_after_r2SCAN": {"cell_angstrom": [10.5, 10.5, 30.0], "elements": "O Si O Si O O O Si Si Si Si O O O O O O O Si O O O O O O O O Si Si O O O Si Si Si Si O O O O O Si O Si Si O O Si O O O Si Si Si O O Si O O O O O O O O O O Si Si O O Si O O O Hf Hf O O O O Hf Hf O O Hf O O O Hf Hf O Hf O O O O O O Hf Hf Hf O Hf Hf O O O O O O O O O Hf Hf Hf O O O O Hf Hf O O O Hf O O Hf O Hf Hf O Hf O O O O Hf O O O O O O O Nd Nd O O O O Nd O O Nd Nd O O Nd Nd Nd O", "tags": "00011100100010000111001100100010110000110000111000011111110011111011111012211122112222122111112111222211121111111112222122222211112121212212222211111111111111111111", "positions_angstrom": [[5.39, 8.342, 6.132], [2.246, 3.444, 6.216], [2.34, 6.485, 8.2], [1.407, 8.509, 12.095], [9.117, 5.22, 11.027], [2.021, 9.864, 15.263], [1.194, 2.421, 5.499], [0.856, 8.887, 6.715], [7.737, 4.619, 10.366], [4.861, 2.137, 6.831], [2.404, 6.354, 6.571], [0.125, 1.775, 7.824], [9.884, 9.759, 10.448], [1.341, 10.381, 6.277], [5.27, 7.155, 8.448], [6.27, 3.005, 6.843], [5.158, 4.375, 8.691], [5.05, 2.741, 10.953], [0.321, 0.514, 10.988], [4.543, 8.415, 15.553], [3.773, 2.955, 5.924], [7.704, 4.504, 8.727], [6.529, 7.364, 12.843], [3.448, 3.504, 15.744], [3.962, 6.274, 6.203], [1.108, 8.76, 8.312], [2.039, 8.036, 10.633], [6.443, 4.4, 7.696], [5.823, 9.786, 6.746], [7.312, 9.922, 6.157], [7.603, 0.368, 10.768], [1.628, 7.661, 5.976], [4.765, 4.226, 15.122], [7.226, 2.893, 14.154], [0.986, 2.712, 8.804], [5.941, 8.342, 9.304], [6.418, 5.698, 6.704], [5.719, 9.681, 8.375], [2.624, 7.96, 13.037], [0.02, 7.905, 12.673], [4.353, 1.982, 8.382], [0.433, 1.247, 6.32], [5.031, 0.62, 6.273], [8.786, 10.09, 6.71], [8.104, 1.696, 11.598], [5.31, 8.175, 10.743], [4.306, 6.054, 11.691], [1.553, 7.498, 9.214], [9.752, 8.802, 6.447], [9.444, 0.815, 5.858], [1.853, 4.984, 5.881], [3.555, 2.668, 11.702], [0.121, 5.226, 10.392], [5.717, 6.809, 11.59], [9.725, 1.461, 11.791], [3.203, 1.297, 12.4], [9.164, 6.88, 16.09], [7.806, 2.418, 15.664], [0.121, 3.906, 9.451], [8.699, 10.322, 8.325], [7.574, 8.417, 9.637], [6.626, 5.679, 10.8], [7.734, 3.07, 10.869], [0.244, 6.574, 9.535], [1.127, 1.496, 9.994], [2.088, 3.343, 7.815], [2.921, 3.315, 10.23], [8.402, 9.805, 9.79], [4.403, 3.168, 9.493], [7.493, 1.608, 13.114], [5.598, 3.059, 14.26], [5.295, 6.881, 6.846], [10.085, 8.17, 16.312], [7.439, 0.855, 24.202], [7.11, 9.605, 22.389], [9.55, 2.818, 20.039], [9.858, 2.175, 16.14], [4.323, 5.608, 14.334], [9.879, 0.86, 24.152], [4.582, 9.611, 22.193], [1.11, 9.591, 18.44], [0.421, 9.914, 16.518], [0.748, 4.355, 22.678], [2.188, 4.354, 24.204], [4.629, 7.86, 24.151], [8.584, 6.105, 23.778], [3.664, 10.708, 18.962], [7.438, 4.355, 24.207], [1.861, 2.605, 22.39], [4.834, 9.577, 20.058], [4.459, 6.089, 20.036], [9.669, 3.053, 17.938], [9.862, 6.003, 20.11], [3.483, 8.04, 19.931], [2.188, 0.854, 24.204], [1.245, 1.427, 16.918], [7.259, 9.448, 15.266], [0.644, 1.184, 20.293], [7.111, 2.606, 22.391], [3.333, 6.104, 23.779], [3.334, 9.604, 23.778], [5.998, 4.356, 22.679], [0.324, 6.208, 18.409], [1.831, 7.56, 18.874], [1.979, 1.173, 18.794], [1.86, 9.605, 22.39], [8.421, 1.26, 20.004], [5.894, 7.759, 20.543], [1.223, 10.156, 12.039], [2.888, 5.746, 18.943], [5.679, 0.827, 20.617], [0.634, 7.734, 20.548], [8.633, 7.111, 14.556], [1.686, 6.027, 14.551], [4.861, 2.503, 19.835], [0.747, 0.855, 22.679], [8.584, 2.606, 23.78], [9.879, 4.36, 24.148], [9.833, 2.612, 22.194], [0.447, 4.338, 20.598], [7.439, 7.855, 24.204], [0.748, 7.855, 22.676], [8.584, 9.605, 23.778], [2.188, 7.854, 24.202], [9.832, 9.614, 22.192], [9.832, 6.114, 22.193], [6.969, 7.573, 18.77], [9.209, 0.289, 17.386], [8.609, 7.669, 19.75], [2.813, 5.678, 12.858], [1.861, 6.104, 22.39], [2.762, 8.036, 15.116], [5.998, 7.855, 22.678], [6.239, 9.384, 18.505], [5.997, 0.854, 22.678], [5.426, 4.302, 20.498], [7.111, 6.104, 22.392], [9.879, 7.86, 24.149], [8.426, 4.57, 19.788], [3.333, 2.604, 23.78], [4.583, 2.611, 22.196], [4.628, 4.359, 24.151], [4.629, 0.857, 24.15], [4.582, 6.114, 22.194], [10.058, 0.47, 14.917], [8.047, 4.156, 13.678], [3.016, 2.779, 19.189], [6.962, 0.412, 16.927], [7.315, 4.201, 17.725], [3.07, 3.69, 12.879], [5.998, 2.424, 18.2], [7.837, 6.849, 17.039], [5.793, 6.024, 18.546], [6.216, 7.091, 15.04], [9.82, 5.417, 16.034], [5.919, 4.859, 16.058], [9.577, 9.861, 19.834], [1.592, 5.026, 16.733], [1.081, 5.251, 11.703], [0.518, 3.254, 14.955], [2.306, 1.787, 14.458], [8.76, 9.366, 13.683], [9.946, 5.418, 13.577], [2.193, 7.348, 16.882]]}, "notes_on_the_results": {"known_limit": "Where our DFT code holds a lanthanide's 4f shell in the core, it uses pslibrary's PAW files with an added f projector. That projector was set by agreement with VASP, so a repeat in VASP isn't wholly independent. "}, "run_times": ["melt and quench of 2 cells with the learned potential PET-MAD, 64 runs (164 atoms): 2,869 to 5,592 s each on 4 vCPUs (AMD EPYC, Intel Xeon).", "r²SCAN relaxation in our DFT code, 127 runs (164 atoms): 146 to 1,504 s each on 16 vCPUs (AMD EPYC, Intel Xeon).", "HSE06 single point in our DFT code, 4 runs (164 atoms): 504 to 680 s each on 16 vCPUs (AMD EPYC, Intel Xeon)."]}